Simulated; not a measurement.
{"formula": "Sr2LuSbO6", "space_group": "R-3", "property": "band gap", "method": {"name": "HSE06, without phonons or spin–orbit coupling, but for the values that name the coupling", "program": "dft", "known_error": "In our tests on crystals other than halides to which it gave 4 to 6 eV, HSE06 missed 14 measured band gaps by 0.4 eV on average, nearly always too narrow, and 28 edges of absorption by as much, either way."}, "notes": ["The change that spin–orbit coupling makes to the gap is from HSE06 made self-consistent with it.", "Coordinates of k are in the reciprocal axes of the conventional cell."], "values": {"band_gap_eV": 5.54, "gap_type": "indirect", "valence_top_at": "zone-boundary point k = (0.5, 0, 0.5)", "conduction_bottom_at": "Γ", "least_direct_gap_eV": 5.71, "least_direct_gap_at": "Γ", "band_gap_with_spin_orbit_eV": 5.53, "least_direct_gap_with_spin_orbit_eV": 5.72}, "structure": {"cell": {"a": 5.82, "c": 14.072}, "sites": [["Sr", "6c", 0, 0, 0.2524], ["Lu", "3a", 0, 0, 0], ["Sb", "3b", 0, 0, 0.5], ["O", "18f", 0.0187, 0.4458, 0.2473]], "relaxed_in": "r²SCAN", "starting_structure": "a calculated one, made by putting other elements into a structure from the Materials Project or the Crystallography Open Database and relaxing it with the learned potential PET-OMat"}, "ground_state": {"method": "r²SCAN", "program": "dft", "energy_above_hull_meV_per_atom": 0, "band_gap_eV": 4.39, "band_gap_with_spin_orbit_eV": 4.25, "magnetic_order": "none"}, "run_times": {"this_property": ["HSE06 single point with band energies, 2 runs (10 atoms): 8 s (3×3×3 k-mesh, bands at 1 k-point) and 16 s (50 k-points, bands at 4 k-points) on 16 vCPUs.", "HSE06+SOC single point with band energies (10 atoms, 3×3×3 k-mesh, bands at 1 k-point): 2.2 min on 16 vCPUs (Intel Xeon).", "Together these used 42 vCPU-minutes."]}}